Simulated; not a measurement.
{"formula": "Y3In4", "space_group": "Immm", "property": "orbital make-up of the electronic states", "method": {"name": "r²SCAN, with Löwdin's projections of the states", "program": "our DFT code", "known_error": "In our tests on 61 crystals, our DFT code and VASP agreed within 0.05 eV on a centre and 1 point on a share nine times in ten, but another choice of orbitals often changes a share by 10 to 60% of itself, and typically moves a centre by 0.1 eV, or by 0.3 for an early metal's d and 0.7 for a metal's p."}, "notes": ["Our DFT code projects the states on free atoms' orbitals, made orthogonal by Löwdin's method, and our own script averages over energy, so counts and shares are approximate.", "A shell's centre is the mean energy of the middle 80% of its filled states, over all its element's atoms, and its marks are the means around their 10% and 90% points. Its count includes its share of the bonds, so a formally empty shell has one too.", "Energies are from the Fermi level, and states are counted down to −17 eV. A shell may have gaps between its marks, so its centre is a mean and needn't be a level. Weight in a distant band can pull a mark far out, and the centre too.", "Densities of states are of both spins, and are converged to about 5%, except beside narrow peaks and in dips. Those at the Fermi level are averaged over about 0.1 eV, so beside a steep edge they take in its tail.", "The rest of the states lies in shells that aren't named, such as most elements' outer s, or in no orbital, as between the atoms. Most metals' empty p shells aren't projected on, so their neighbours' counts and shares take in part of that weight.", "The d shell of Y is wide enough to take in part of the neighbours' states, so its weight in the filled states and at the Fermi level can be too high.", "These states are calculated without spin–orbit coupling, which would split In 5p.", "The remaining notes are on the crystal's structure and ground state.", "r²SCAN can give a metal moments that are too large, or that the real one lacks, and can choose the wrong order."], "caution": "The crystal's structure or ground state is in some doubt; see the notes after the results.", "structure": {"cell": {"a": 3.766, "b": 4.745, "c": 20.76}, "sites": [["Y", "2a", 0, 0, 0], ["Y", "4j", 0.5, 0, 0.3029], ["In", "4i", 0, 0, 0.4323], ["In", "4j", 0.5, 0, 0.1473]], "relaxed_in": "r²SCAN", "starting_structure": "a calculated one from the Alexandria database"}, "values": {"filled_shells": {"Y 4d": {"electrons_per_atom": 2.1, "centre_eV": -1.69, "lower_mark_eV": -5.5, "upper_mark_eV": -0.2}, "In 5s": {"electrons_per_atom": 1.1, "centre_eV": -6.12, "lower_mark_eV": -8.1, "upper_mark_eV": -3.0}, "In 5p": {"electrons_per_atom": 2.2, "centre_eV": -2.6, "lower_mark_eV": -6.4, "upper_mark_eV": -0.7}}, "states_at_the_fermi_level_per_eV_per_atom": 0.5, "mean_states_per_eV_per_atom_in_ranges_from_the_fermi_level": {"−1.5 to 0 eV": 0.58, "−0.3 to 0 eV": 0.58, "0 to 0.3 eV": 0.45, "0 to 1.5 eV": 0.53}, "shares_at_the_fermi_level_percent": {"Y 4d": 67, "In 5p": 26, "In 5s": 2, "the rest": 5}, "states_at_the_fermi_level_per_eV_per_atom_of_its_element": {"Y 4d": 0.78, "In 5s": 0.02, "In 5p": 0.23}}, "ground_state": {"method": "r²SCAN", "program": "our DFT code", "energy_above_hull_meV_per_atom": 48, "magnetic_order": "ferromagnetic"}, "notes_on_the_results": {"notes": ["Within 1.5 eV of the Fermi level the density of states, per eV and atom and averaged over about 0.1 eV, is highest (0.81) at +0.55 eV. Within 1.5 eV of the Fermi level it is lowest (0.43) at +1.00 eV.", "The remaining notes are on the crystal's structure and ground state.", "Another structure of this formula, one from Alexandria in space group R-3, lies 11 meV per atom below the crystal."]}, "run_times": {"this_property": ["Our DFT code, r²SCAN single point with density of states (7 atoms, 10×10×10 k-mesh, 18×18×18 k-mesh for the density of states, spin-polarised): 3.2 min on 16 vCPUs (Intel Xeon)."]}}